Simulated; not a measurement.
{"formula": "Sr2MgWN4", "space_group": "Pmmn", "property": "effective masses", "method": {"name": "r²SCAN without spin–orbit coupling or phonons, as the bare bands' conductivity masses, averaged over each edge's carriers at 300 K", "program": "The DFT code and BoltzTraP2 26.3.1", "known_error": "In our tests against HSE06 with spin–orbit coupling, r²SCAN's mean masses were 8% off for the electrons of 12 semiconductors and 13% off for the holes of nine, which were mostly too light."}, "notes": ["A carrier's mass is the harmonic mean over directions.", "The distance to the next band is the least at one k-point, among the states within 0.1 eV of the edge.", "Coordinates of k are in the reciprocal axes of the conventional cell.", "The remaining notes are on the crystal's structure and ground state.", "The gap in r²SCAN is typically 20 to 30% too narrow, by our tests."], "caution": "Some of these results are doubtful; see the notes after them.", "values": {"electron_mass_mₑ": 1.1, "electron_masses_by_direction_mₑ": {"along a": 0.63, "along b": 1.2, "along c": 3.2}, "electron_density_of_states_mass_mₑ": 1.8, "effective_density_of_conduction_states_at_300_K_per_cm3": 6e+19, "conduction_bottom_at": "near k = (0, 0, 0.14)", "distance_to_the_next_conduction_band_eV": 0.59, "hole_mass_mₑ": 2.3, "hole_masses_by_direction_mₑ": {"along a": 1.8, "along b": 2.5, "along c": 3.1}, "hole_density_of_states_mass_mₑ": 3.5, "effective_density_of_valence_states_at_300_K_per_cm3": 1.6e+20, "valence_top_at": "zone-boundary point k = (0, 0, 0.5)", "distance_to_the_next_valence_band_eV": 0.0}, "structure": {"origin_choice": 2, "cell": {"a": 5.935, "b": 7.112, "c": 6.16}, "sites": [["Sr", "4e", 0.25, 0.0019, 0.238], ["Mg", "2a", 0.25, 0.25, 0.7872], ["W", "2b", 0.25, 0.75, 0.7982], ["N", "4e", 0.25, 0.5219, 0.6443], ["N", "4f", 0.5047, 0.25, 0.0143]], "relaxed_in": "r²SCAN", "starting_structure": "a calculated one from the Alexandria database"}, "ground_state": {"method": "r²SCAN", "program": "dft", "energy_above_hull_meV_per_atom": 40, "magnetic_order": "none"}, "notes_on_the_results": {"notes": ["HSE06 puts the conduction bottom at Γ, so the electrons' masses may differ from these.", "HSE06 puts the valence top at Γ, so the holes' masses may differ from these.", "The remaining notes are on the crystal's structure and ground state.", "The crystal's relaxation began in space group Pmn2_1 with 16 atoms in the primitive cell, and ended within 0.03 Å of the higher symmetry of space group Pmmn."]}, "run_times": {"this_property": ["r²SCAN single point with band energies, 2 runs (16 atoms, 36 k-points): 17 s (bands at 1 k-point) and 34 s (bands at 45 k-points) on 4 vCPUs (AMD EPYC).", "r²SCAN single point with band energies, 5 runs (16 atoms, 36 k-points): from 15 s (bands at 54 k-points) to 25 s (bands at 320 k-points) on 16 vCPUs (AMD EPYC), summing to 99 s.", "BoltzTraP2, band interpolation and Boltzmann transport (16 atoms, 6 bands, 579 irreducible k-points): 22 s on 4 vCPUs (AMD EPYC).", "Together these used 31 vCPU-minutes."]}}